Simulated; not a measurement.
{"formula": "CeSiO4", "space_group": "I4_1/amd", "property": "point defect", "of": {"defect": "P on Si's site"}, "method": {"name": "r²SCAN supercell at one k-point, searched from several starting structures in PBEsol, corrected for its size, and set against HSE06's band edges", "program": "VASP 6.6.1, with our DFT code for the band edges and the permittivity, and pydefect 0.10.1 for the correction"}, "notes": ["Charges from +1 to −1 were calculated, in a supercell of 72 atoms whose images lie 9.9 Å apart. There, at one mean-value k-point, away from Γ, VASP relaxed nine defect structures with PBEsol, and then, with r²SCAN, the best at each charge that the defect held. A relaxation stops, often at its first step in the second functional, once it is predicted to gain under 4 meV more in the first or 8 meV in the second, and that gain is counted. One that runs out of steps may have up to 50 meV left. The size correction (after Kumagai and Oba) uses a static permittivity of 16 to 22 by axis.", "The remaining notes are on the crystal's structure and ground state.", "The gap in r²SCAN is typically 20 to 30% too narrow, by our tests."], "caution": "Some of these results are doubtful; see the notes after them.", "values": {"host_band_gap_eV": 3.18, "stable_charges": [1, 0], "further_charges_may_be_stable": true, "transition_levels": [{"charges": "+1/0", "above_valence_band_eV": 2.42, "below_conduction_band_eV": 0.76}], "formation_energy_with_fermi_level_at_valence_band_top_eV": {"+1": -2.77, "0": -0.35}, "formation_energy_with_fermi_level_in_mid_gap_eV": -1.18, "growth_for_these_energies": {"favours_the_defect": "most", "chemical_potentials_from_elements_at_0_K_eV": {"P": -6.13, "Si": -6.86}, "in_equilibrium_with": ["the phases into which the crystal would decompose, in its place", "solid CeO₂ from the Materials Project", "solid SiO₂ from the Materials Project", "solid CePO₄ from the Materials Project"]}, "unpaired_electrons": {"+1": 0, "0": 1}, "capture_of_a_carrier": {"charge_before": 0, "captures": "hole", "zero_phonon_line_eV": 2.42, "relaxation_energy_eV": 0.26, "mean_phonon_energy_meV": null, "huang_rhys_factor": null, "classical_barrier_to_nonradiative_capture_eV": null, "emission_peak_if_radiative_eV": 2.16, "emission_width_at_300_K_eV": 0.27}}, "structure": {"origin_choice": 2, "cell": {"a": 6.996, "c": 6.234}, "sites": [["Ce", "4a", 0, 0.75, 0.125], ["Si", "4b", 0, 0.25, 0.375], ["O", "16h", 0, 0.0712, 0.2066]], "relaxed_in": "r²SCAN", "starting_structure": "a measured one from the Crystallography Open Database"}, "ground_state": {"method": "r²SCAN", "program": "our DFT code", "energy_above_hull_meV_per_atom": 22, "magnetic_order": "none"}, "notes_on_the_results": {"notes": ["Its formation energy is below zero at every Fermi level, so either the crystal takes up this defect in bulk, or a competing phase that would limit it isn't listed.", "Aligned by the mean electrostatic potential, HSE06's valence-band top lies 0.69 eV below r²SCAN's, and its conduction-band bottom 0.70 eV above r²SCAN's, whose gap is 1.80 eV with the supercell's settings. Unless it is said below, a deep level stays put while those edges move, so its depth changes by that edge's shift.", "At a charge of +1, it has 4 O at 1.54 Å, where Si had 4 O at 1.63 Å. At a charge of 0, with one unpaired electron and 76% of the atoms' spin on six Ce, it has 4 O at 1.54 Å, where Si had 4 O at 1.63 Å.", "These energies put the crystal 22 meV per atom above its competing phases of other formulas, which is within the functional's error, so it is taken as level with them, which narrows the chemical potentials' range or fixes them.", "At a charge of 0 the defect can capture a hole from the valence-band top, which frees 2.42 eV. The atoms then move, by 0.5 amu^½ Å in mass-weighted distance, and give 0.26 eV to phonons, so the emission peaks at 2.16 eV. Of that relaxation, 0.22 eV is the correction for the cell's size, mostly for the ions' polarisation beyond it. The motion and its forces are only those within the cell. They relax too little within the cell for the phonons' energy to be told from noise, but by a classical estimate the band is 0.27 eV wide at half its height at 300 K. As it came, that energy is 68 meV, for a Huang–Rhys factor of 3.8, which is only for information. The two states' parabolas cross 4.5 eV up, which is the classical barrier to capture without light. Any error in HSE06's gap passes into these energies. With so little relaxation the barrier can't be told from noise either. The hole is taken from its band's edge, though by this method it first traps itself in this crystal, by perhaps 0.19 eV, which would lower the zero-phonon line by as much. In our tests in GaN, this method's emission peaks were 0.15 to 0.9 eV too low.", "Much of the conduction-band bottom lies on Ce, whose 4f levels r²SCAN misplaces, so the defect's levels are less sure than usual. At a charge of −1 the extra electrons spread widely from each of the search's usual starting structures that settled in PBEsol, whose conduction band lies too low. A DX centre isn't ruled out.", "O₂ is taken as no richer than at 1000 K and 1 bar, and all else is at 0 K. With the Fermi level less than 2.77 eV above the valence-band top its energy is below zero, so it would form until it had pushed the Fermi level back.", "Only the nearest neighbours are listed, so longer bonds may be left out. HSE06 often makes so wide a gap too narrow, by a few tenths of an eV or, in the widest, by over 2 eV, so levels may lie further from one edge or both than is given, and one just inside the true gap may be missed. The edges' error also passes into the formation energies of charged states, and of those with a shallow or localised carrier."], "on_the_method": {"known_error": "Twenty donors' levels were 0.15 eV from measured ones on average, but the seven deeper than 0.1 eV were 0.4 off and the worst 1.4; formation energies were 0.5 eV off for Schottky and Frenkel pairs, nearly all in halides, and a like calculation of neutral oxygen vacancies was 0.8 eV off."}}, "run_times": {"this_property": ["Our DFT code, r²SCAN single point (12 atoms, 4×4×4 k-mesh): 7 s on 4 vCPUs (Intel Xeon 6975P-C).", "Our DFT code, HSE06 single point with band energies (12 atoms, 4×4×4 k-mesh, bands at 3 k-points): 31 s on 16 vCPUs (Intel Xeon).", "Our DFT code, r²SCAN single point with band energies (12 atoms, 5×5×5 k-mesh, bands at 4 k-points): 8 s on 4 vCPUs (Intel Xeon).", "Our DFT code, r²SCAN DFPT Γ-point phonons, permittivity and Born charges with their ground state (12 atoms, 5×5×5 k-mesh, 6×6×6 k-mesh for the field's response in a reduced basis, 12×12×12 k-mesh for the sum of the electric susceptibility): 4.5 min on 16 vCPUs (Intel Xeon).", "pydefect, finite-size charge corrections, 14 runs: 1 to 3 s each on 4 vCPUs (AMD EPYC), summing to 29 s.", "Its runs, timed or not, include those on the perfect crystal, and any on an element, but not those behind its hull of competing phases."]}}